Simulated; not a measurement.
{"formula": "Ca4Fe9O17", "space_group": "P1", "property": "Bader charges", "method": {"name": "r²SCAN+U (U = 2.5 eV on Fe), with Bader's analysis of the density", "program": "our DFT code", "known_error": "In our tests on over 100 crystals, our DFT code's and VASP's mean charges of an element differed by 0.01 e in the median, and by about 0.3 e at most, in perchlorates, where our DFT code's match a calculation with all the electrons."}, "notes": ["Sites are numbered by element in the order of the structure's list, and are given only where an element's atoms differ by 0.05 e or more.", "A Bader charge is not an oxidation state: in a salt it's usually smaller, and in an alloy it also counts how the atoms share the space.", "Our own script averages the atoms' charges, and gives any maximum of the density on a bond between two like atoms of a non-metal or metalloid to those atoms.", "The remaining notes are on the crystal's structure and ground state.", "In our tests on oxides, the gap in r²SCAN with a U missed measured ones by 0.5 eV on average, and was about as often too wide as too narrow.", "r²SCAN+U can choose the wrong magnetic order, or give one to a crystal that really has none.", "With a U, an order of the d orbitals can distort a crystal far more than it really does."], "caution": "The crystal's structure or ground state is in some doubt; see the notes after the results.", "values": {"mean_charges_e": {"Ca": 1.59, "Fe": 1.82, "O": -1.33}, "charges_of_unlike_sites_e": {"Fe1": 1.85, "Fe2": 1.89, "Fe3": 1.88, "Fe4": 1.48, "Fe5": 1.8, "Fe6": 1.8, "Fe7": 1.85, "Fe8": 1.89, "Fe9": 1.89}, "mean_basin_volumes_Å3": {"Ca": 11.7, "Fe": 8.7, "O": 13.6}}, "structure": {"cell": {"a": 6.036, "b": 6.038, "c": 11.392, "alpha": 82.4, "beta": 89.9, "gamma": 60.07}, "sites": [["Ca", "1a", 0, 0, 0], ["Ca", "1a", 0.0794, 0.8406, 0.4937], ["Ca", "1a", 0.3329, 0.331, 0.0071], ["Ca", "1a", 0.7455, 0.5092, 0.4846], ["Fe", "1a", 0.0385, 0.2578, 0.2459], ["Fe", "1a", 0.2862, 0.9203, 0.7462], ["Fe", "1a", 0.2927, 0.4219, 0.7382], ["Fe", "1a", 0.3723, 0.5841, 0.2467], ["Fe", "1a", 0.4103, 0.179, 0.4743], ["Fe", "1a", 0.6654, 0.6634, 0.0179], ["Fe", "1a", 0.7038, 0.9209, 0.2451], ["Fe", "1a", 0.791, 0.92, 0.7468], ["Fe", "1a", 0.7944, 0.4182, 0.7546], ["O", "1a", 0.0118, 0.9491, 0.2449], ["O", "1a", 0.1153, 0.186, 0.4231], ["O", "1a", 0.1334, 0.7206, 0.8405], ["O", "1a", 0.1475, 0.2138, 0.8414], ["O", "1a", 0.3681, 0.2342, 0.2232], ["O", "1a", 0.3803, 0.6508, 0.0716], ["O", "1a", 0.3917, 0.4931, 0.4217], ["O", "1a", 0.4425, 0.1172, 0.6479], ["O", "1a", 0.4417, 0.6257, 0.6518], ["O", "1a", 0.6364, 0.2287, 0.841], ["O", "1a", 0.6376, 0.7239, 0.8447], ["O", "1a", 0.6866, 0.9316, 0.069], ["O", "1a", 0.7005, 0.9065, 0.4246], ["O", "1a", 0.7276, 0.5809, 0.2706], ["O", "1a", 0.9342, 0.1198, 0.6529], ["O", "1a", 0.9456, 0.6111, 0.6527], ["O", "1a", 0.9621, 0.3521, 0.0687]], "relaxed_in": "r²SCAN+U (U = 2.5 eV on Fe)", "starting_structure": "a calculated one from the Materials Project"}, "ground_state": {"method": "r²SCAN+U", "program": "our DFT code", "energy_above_hull_meV_per_atom": 13, "magnetic_order": "antiferromagnetic", "kind_of_order_is_decided_in_this_method": false}, "notes_on_the_results": {"notes": ["The remaining notes are on the crystal's structure and ground state.", "The crystal's relaxation began in space group C2 with 30 atoms in the primitive cell, and didn't keep that symmetry.", "The magnetic order is undecided, since the lowest states are too close to rank with confidence."]}, "run_times": {"this_property": ["Our DFT code, r²SCAN+U single point with Bader charges (60 atoms, 54 k-points, spin-polarised): 9.2 min on 16 vCPUs (AMD EPYC)."]}}